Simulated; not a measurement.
{"formula": "ScMgNiRh", "space_group": "F-43m", "property": "magnetic ground state among collinear orders", "method": {"name": "r²SCAN", "program": "dft", "known_error": "On metals of V to Ni other than oxides and halides in our tests, it told rightly whether a magnet has a net moment or is an antiferromagnet in 82 of 96, made strong magnets' net moments 14% too large on average, and gave moments to 13 of 22 that have no magnetic order. Its competing phases and elements may have used any of our builds. Put on one zero, their energies agreed within 0.13 meV per atom in nine of ten, but about one magnetic run in fifty ended in another state."}, "notes": ["The moments are spins alone, and a site's is that within a sphere whose radius is about 0.4 of its atom's shortest bond.", "Plain r²SCAN's moments in the antiferromagnetic metals that we tested were about right where the measured ones are large, but 1 to 2 μB too high where those are about 2 μB or less. Plain r²SCAN also gives moments, small or large, to many metals that have no magnetic order."], "caution": "Some of these results are doubtful; see the notes after them.", "values": {"magnetic_order": "antiferromagnetic", "kind_of_order_is_decided_in_this_method": false, "net_moment_μB_per_formula_unit": 0.0, "site_moments_μB": {"Ni": [0.26, -0.26], "Rh": [0.04, -0.04]}, "list_of_orders": [{"order": "the ground state's order (spins opposed in 2/3 of the Ni–Ni pairs at 4.41 Å)", "energy_meV_per_magnetic_atom": -2.0}, {"order": "parallel spins", "energy_meV_per_magnetic_atom": 0}, {"order": "no moments", "energy_meV_per_magnetic_atom": 3.5}]}, "structure": {"cell": {"a": 6.237}, "sites": [["Sc", "4a", 0, 0, 0], ["Mg", "4b", 0.5, 0.5, 0.5], ["Ni", "4c", 0.25, 0.25, 0.25], ["Rh", "4d", 0.75, 0.75, 0.75]], "relaxed_in": "r²SCAN", "starting_structure": "a calculated one from the Alexandria database"}, "ground_state": {"method": "r²SCAN", "program": "dft", "energy_above_hull_meV_per_atom": 62}, "notes_on_the_results": {"notes": ["By their coarse meshes of k-points, the list's energies can be several meV off.", "The magnetic order is undecided, since the lowest states are too close to rank with confidence. The values are for one of them. Spins are opposed in 2/3 of the Ni–Ni pairs at 4.41 Å and in none at 6.24 Å. The spins form alternating (100) layers, 3.1 Å apart. DFT often gives a metal weak moments that the real one lacks, so this one's may not be real.", "This is the lowest state found from four collinear starts. The list's distances and energies, per Ni, are from rougher runs with fewer k-points, on the structure relaxed from parallel spins. With the full k-points, and relaxed only where that promised a gain, this state lies 1.2 meV per Ni below parallel spins. Relaxing this order promised next to no gain, so its structure is the one to which the parallel start relaxed."]}}